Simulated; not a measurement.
{"formula": "ScTiCoNi", "space_group": "F-43m", "property": "plasma frequency and Fermi velocity", "method": {"name": "r²SCAN", "program": "The DFT code and BoltzTraP2 26.3.1", "known_error": "In our tests on 28 metals, its plasma frequencies missed the measured ones by 13% in the median and were mostly too high, most of all in the magnets Fe and FeSn, at 1.7 and 2.6 times the measured."}, "notes": ["BoltzTraP2 interpolated the bands from 286 irreducible k-points. The sums over the Fermi surface are at 300 K, without spin–orbit coupling. The plasma frequency is Drude's, unscreened. All electrons are taken to have one mean free path λ, which isn't calculated. Correlations that make electrons heavier are left out.", "These are the figures of the magnetic order that is given, and can change much with that order.", "The remaining notes are on the crystal's structure and ground state.", "r²SCAN puts the magnetic metals Cr, Fe and Co too low in energy beside many of their compounds, so one that has been made can seem unstable, most of all where that element is among its competing phases.", "r²SCAN can give a metal moments that are too large, or that the real one lacks, and can choose the wrong order."], "caution": "The crystal's structure or ground state is in some doubt; see the notes after the results.", "structure": {"cell": {"a": 6.149}, "sites": [["Sc", "4a", 0, 0, 0], ["Ti", "4b", 0.5, 0.5, 0.5], ["Co", "4c", 0.25, 0.25, 0.25], ["Ni", "4d", 0.75, 0.75, 0.75]], "relaxed_in": "r²SCAN", "starting_structure": "a calculated one from the Alexandria database"}, "values": {"plasma_frequency_eV": 3.91, "rms_fermi_velocity_1e5_m_per_s": 2.94, "resistivity_times_mean_free_path_1e-16_ohm_m2": 11.0, "spin_polarisation_of_current_percent": 57}, "ground_state": {"method": "r²SCAN", "program": "dft", "energy_above_hull_meV_per_atom": 113, "magnetic_order": "ferromagnetic", "kind_of_order_is_decided_in_this_method": false}, "notes_on_the_results": {"notes": ["The mean plasma frequency is 3.47 eV for the majority spin and 1.81 eV for the minority spin, which add in squares. In these sums the two spins have 0.39 and 0.60 states per eV and atom, with root-mean-square velocities of 4.14 and 1.75 × 10⁵ m/s. With one relaxation time, the current's spin polarisation is 57%, in favour of the majority spin.", "The remaining notes are on the crystal's structure and ground state.", "The magnetic order is undecided, since the lowest states are too close to rank with confidence."]}, "run_times": {"this_property": ["r²SCAN single point with band energies, 3 runs (4 atoms, 16×16×16 k-mesh, spin-polarised): from 36 s (bands at 120 k-points) to 51 s (bands at 56 k-points) on 4 vCPUs (Intel Xeon), summing to 2.3 min.", "r²SCAN single point with band energies, 2 runs (4 atoms, 16×16×16 k-mesh, bands at 320 k-points, spin-polarised): 15 s each on 16 vCPUs (Intel Xeon).", "BoltzTraP2, band interpolation and Boltzmann transport, 3 runs (4 atoms, 8 bands): from 8 s (120 irreducible k-points) to 10 s (286 irreducible k-points) on 4 vCPUs (AMD EPYC), summing to 28 s.", "Together these used 19 vCPU-minutes."]}}